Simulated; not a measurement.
{"formula": "SrMgF4", "space_group": "P2_1", "property": "a calculation that gave no result", "of": "relaxed structure and ground state", "method": {"name": "r²SCAN-L", "program": "VASP 6.6.1", "in_general": "The crystal is relaxed with density functional theory in VASP, a plane-wave PAW code, using r²SCAN-L, a meta-GGA functional that takes the density's Laplacian in place of the orbitals' kinetic energy, with spin. DFT starts from a learned potential's guess (PET-MAD or PET-OMat) where that lies near the starting structure, and from the starting structure too where the guess goes far. A few collinear magnetic orders are tried wherever a moment survives, and the relaxation keeps the starting symmetry unless such an order lowers it. All this is at 0 K, for perfectly ordered crystals, without zero-point energy, spin–orbit coupling, a Hubbard U or long-range dispersion forces. VASP gives the energies, forces and stresses, and our own optimiser moves the atoms and the cell, with the stress corrected for the finite cutoff. With moments it converges badly in VASP at these settings. In our tests on 16 small magnets a tenth of its runs failed, and only four crystals had a result after four or more hours on 16 CPUs. Four elements that it doesn't take here converged in it to energies that seem too low by over 0.1 eV per atom, and a compound could do the same."}, "notes": ["Its times may leave out other runs that it had begun."], "structure": {"relaxed_in": null, "starting_structure": "a measured one from the Crystallography Open Database", "before_relaxation": {"space_group": "P2_1", "cell": {"a": 7.493, "b": 16.925, "c": 7.825, "beta": 105.04}, "sites": [["Sr", "2a", 0.1619, 0, 0.1651], ["Sr", "2a", 0.1635, 0.6701, 0.6649], ["Sr", "2a", 0.1692, 0.3342, 0.6655], ["Sr", "2a", 0.1836, 0.6773, 0.1689], ["Sr", "2a", 0.2084, 0.0159, 0.6802], ["Sr", "2a", 0.2217, 0.3509, 0.1805], ["Mg", "2a", 0.329, 0.8571, 0.4579], ["Mg", "2a", 0.3296, 0.8553, 0.9568], ["Mg", "2a", 0.3317, 0.1908, 0.9597], ["Mg", "2a", 0.3367, 0.1904, 0.4568], ["Mg", "2a", 0.3366, 0.5228, 0.4621], ["Mg", "2a", 0.3408, 0.523, 0.9577], ["F", "2a", 0.0934, 0.9186, 0.8749], ["F", "2a", 0.0952, 0.5835, 0.3906], ["F", "2a", 0.0993, 0.922, 0.4246], ["F", "2a", 0.1006, 0.2561, 0.9221], ["F", "2a", 0.1079, 0.2565, 0.3804], ["F", "2a", 0.1103, 0.5874, 0.9095], ["F", "2a", 0.1631, 0.7637, 0.4274], ["F", "2a", 0.1717, 0.0972, 0.4035], ["F", "2a", 0.1715, 0.4314, 0.9036], ["F", "2a", 0.1778, 0.0958, 0.9344], ["F", "2a", 0.2035, 0.4248, 0.4416], ["F", "2a", 0.2036, 0.7564, 0.9114], ["F", "2a", 0.2838, 0.1893, 0.6962], ["F", "2a", 0.2872, 0.8586, 0.1963], ["F", "2a", 0.3337, 0.5418, 0.7102], ["F", "2a", 0.3437, 0.5101, 0.2099], ["F", "2a", 0.3753, 0.867, 0.719], ["F", "2a", 0.3776, 0.2042, 0.2174], ["F", "2a", 0.4252, 0.97, 0.4613], ["F", "2a", 0.4286, 0.966, 0.0008], ["F", "2a", 0.4302, 0.3029, 0.9537], ["F", "2a", 0.4351, 0.6329, 0.4534], ["F", "2a", 0.4467, 0.297, 0.5192], ["F", "2a", 0.4481, 0.6293, 0.0251]]}}, "notes_on_the_results": {"notes": ["The electrons did not reach self-consistency."]}, "run_times": {"this_calculation": ["The learned potential PET-MAD, first guess at the structure, which DFT may not use (72 atoms): 14 s on 4 vCPUs (Intel Xeon).", "VASP, r²SCAN-L single point, with its SCF unconverged, 2 runs (72 atoms, 6 k-points, spin-polarised, light settings): 4.4 to 5.0 h each on 16 vCPUs (AMD EPYC).", "VASP, check of an input that wasn't run, unfinished: 2 s on 16 vCPUs (AMD EPYC).", "Together these used 150 vCPU-hours."]}}